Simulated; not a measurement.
{"formula": "La5Te6", "space_group": "C2/m", "property": "plasma frequency and Fermi velocity", "method": {"name": "r²SCAN+rVV10", "program": "The DFT code and BoltzTraP2 26.3.1", "known_error": "In our tests on 28 metals, its plasma frequencies missed the measured ones by 13% in the median and were mostly too high, most of all in the magnets Fe and FeSn, at 1.7 and 2.6 times the measured."}, "notes": ["BoltzTraP2 interpolated the bands from 1233 irreducible k-points. The sums over the Fermi surface are at 300 K, without spin–orbit coupling. The plasma frequency is Drude's, unscreened. All electrons are taken to have one mean free path λ, which isn't calculated. Correlations that make electrons heavier are left out."], "values": {"plasma_frequency_eV": 3.27, "rms_fermi_velocity_1e5_m_per_s": 5.31, "resistivity_times_mean_free_path_1e-16_ohm_m2": 25.2, "lowest_plasma_frequency_eV": 2.99, "highest_plasma_frequency_eV": 3.59, "resistivity_times_mean_free_path_along_best_axis_1e-16_ohm_m2": 21.1, "resistivity_times_mean_free_path_along_worst_axis_1e-16_ohm_m2": 30.2}, "structure": {"cell": {"a": 7.877, "b": 13.641, "c": 7.872, "beta": 109.6}, "sites": [["La", "2a", 0, 0, 0], ["La", "4g", 0, 0.3332, 0], ["La", "4h", 0, 0.1656, 0.5], ["Te", "4i", 0.2563, 0, 0.7444], ["Te", "8j", 0.2443, 0.337, 0.7448]], "relaxed_in": "r²SCAN+rVV10", "starting_structure": "a calculated one from the Alexandria database"}, "ground_state": {"method": "r²SCAN+rVV10", "program": "dft", "energy_above_hull_meV_per_atom": 13, "magnetic_order": "none"}, "notes_on_the_results": {"notes": ["The plasma frequency is 3.59 eV at 14° from the normal to the ab plane, 3.19 along b and 2.99 at 14° from a, with a root mean square of 3.27. On their own k-mesh, these sums have 0.52 states per eV and atom at the Fermi level.", "The resistivity times λ is 21.1 × 10⁻¹⁶ Ω m² at 13° from the normal to the ab plane, 26.0 along b and 30.2 at 13° from a, with a harmonic mean of 25.2."]}, "run_times": {"this_property": ["r²SCAN+rVV10 single point with band energies, 7 runs (11 atoms, 5×5×5 k-mesh): from 15 s (bands at 64 k-points) to 46 s (bands at 1,233 k-points) on 16 vCPUs (AMD EPYC), summing to 3.4 min.", "BoltzTraP2, band interpolation and Boltzmann transport, 4 runs (11 atoms): from 5 s (6 bands, 64 irreducible k-points) to 11 s (6 bands, 1,233 irreducible k-points) on 4 vCPUs (AMD EPYC), summing to 26 s.", "Together these used 56 vCPU-minutes."]}}